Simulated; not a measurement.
{"formula": "Hf3Ni2Ge3", "space_group": "Cmcm", "property": "Bader charges", "method": {"name": "r²SCAN, with Bader's analysis of the density", "program": "our DFT code", "known_error": "In our tests on over 100 crystals, our DFT code's and VASP's mean charges of an element differed by 0.01 e in the median, and by about 0.3 e at most, in perchlorates, where our DFT code's match a calculation with all the electrons."}, "notes": ["Sites are numbered by element in the order of the structure's list, and are given only where an element's atoms differ by 0.05 e or more.", "A Bader charge is not an oxidation state: in a salt it's usually smaller, and in an alloy it also counts how the atoms share the space.", "Our own script averages the atoms' charges, and gives any maximum of the density on a bond between two like atoms of a non-metal or metalloid to those atoms.", "Electrons between the atoms, as in an electride, count as an atom's unless the density has a maximum there.", "The values leave out spin–orbit coupling."], "values": {"mean_charges_e": {"Hf": 1.47, "Ni": -0.66, "Ge": -1.03}, "charges_of_unlike_sites_e": {"Ge1": -1.45, "Ge2": -0.82}, "mean_basin_volumes_Å3": {"Hf": 14.8, "Ni": 13.8, "Ge": 18.4}}, "structure": {"cell": {"a": 3.899, "b": 9.896, "c": 13.168}, "sites": [["Hf", "4c", 0, 0.1366, 0.25], ["Hf", "8f", 0, 0.427, 0.1171], ["Ni", "8f", 0, 0.2811, 0.5953], ["Ge", "4c", 0, 0.8468, 0.25], ["Ge", "8f", 0, 0.1174, 0.041]], "relaxed_in": "r²SCAN", "starting_structure": "a calculated one from the Open Quantum Materials Database"}, "ground_state": {"method": "r²SCAN", "program": "our DFT code", "energy_above_hull_meV_per_atom": 36, "magnetic_order": "none"}, "run_times": {"this_property": ["Our DFT code, r²SCAN single point with Bader charges (16 atoms, 450 k-points): 39 s on 16 vCPUs (Intel Xeon)."]}}